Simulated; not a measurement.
{"formula": "Ba4ZnIn", "space_group": "P4/mmm", "property": "plasma frequency and Fermi velocity", "method": {"name": "r²SCAN+rVV10", "program": "The DFT code and BoltzTraP2 26.3.1", "known_error": "In our tests on 28 metals, its plasma frequencies missed the measured ones by 13% in the median and were mostly too high, most of all in the magnets Fe and FeSn, at 1.7 and 2.6 times the measured."}, "notes": ["BoltzTraP2 interpolated the bands from 207 irreducible k-points. The sums over the Fermi surface are at 300 K, without spin–orbit coupling. The plasma frequency is Drude's, unscreened. All electrons are taken to have one mean free path λ, which isn't calculated. Correlations that make electrons heavier are left out.", "These are the figures of the magnetic order that is given, and can change much with that order."], "caution": "The crystal's structure or ground state is in some doubt; see the notes after the results.", "values": {"plasma_frequency_eV": 2.72, "rms_fermi_velocity_1e5_m_per_s": 4.56, "resistivity_times_mean_free_path_1e-16_ohm_m2": 31.4, "lowest_plasma_frequency_eV": 1.22, "highest_plasma_frequency_eV": 3.22, "resistivity_times_mean_free_path_along_best_axis_1e-16_ohm_m2": 22.7, "resistivity_times_mean_free_path_along_worst_axis_1e-16_ohm_m2": 136, "spin_polarisation_of_current_percent": -5}, "structure": {"cell": {"a": 4.175, "c": 15.445}, "sites": [["Ba", "2g", 0, 0, 0.3675], ["Ba", "2h", 0.5, 0.5, 0.122], ["Zn", "1a", 0, 0, 0], ["In", "1d", 0.5, 0.5, 0.5]], "relaxed_in": "r²SCAN+rVV10", "starting_structure": "a calculated one from the Alexandria database"}, "ground_state": {"method": "r²SCAN+rVV10", "program": "dft", "energy_above_hull_meV_per_atom": 25, "magnetic_order": "ferromagnetic", "kind_of_order_is_decided_in_this_method": false}, "notes_on_the_results": {"notes": ["The plasma frequency is 3.22 eV in the ab plane and 1.22 along c, with a root mean square of 2.72.", "The resistivity times λ is 22.7 × 10⁻¹⁶ Ω m² in the ab plane and 136 along c, with a harmonic mean of 31.4.", "The mean plasma frequency is 1.87 eV for the majority spin and 1.98 eV for the minority spin, which add in squares. In these sums the two spins have 0.28 and 0.33 states per eV and atom, with root-mean-square velocities of 4.62 and 4.52 × 10⁵ m/s. With one relaxation time, the current's spin polarisation is 5%, in favour of the minority spin.", "The remaining notes are on the crystal's structure and ground state.", "The magnetic order is undecided, since the lowest states are too close to rank with confidence. DFT often gives a metal weak moments that the real one lacks, so this one's may not be real."]}, "run_times": {"this_property": ["r²SCAN+rVV10 single point with band energies, 5 runs (6 atoms, 400 k-points, spin-polarised): from 20 s (bands at 84 k-points) to 37 s (bands at 320 k-points) on 16 vCPUs (AMD EPYC), summing to 2.3 min.", "BoltzTraP2, band interpolation and Boltzmann transport, 3 runs (6 atoms, 11 bands): from 3 s (40 irreducible k-points) to 7 s (207 irreducible k-points) on 4 vCPUs (AMD EPYC), summing to 13 s.", "Together these used 38 vCPU-minutes."]}}